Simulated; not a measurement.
{"material": "amorphous Hf₅₆Zr₃₆Sr₈ oxynitride with 45% N", "family": "amorphous high-κ oxides", "design": {"base": "Hf", "second": "Sr", "second_percent": 8, "third": "Zr", "third_percent": 36, "fourth": null, "fourth_percent": 0, "nitrogen": 45}, "nominal_atomic_percent": {"Hf": 21.81, "N": 27.47, "O": 33.58, "Sr": 3.12, "Zr": 14.02}, "method": "One cell of this glass, which learned potentials quenched from the melt and DFT then relaxed. One cell's values scatter about the glass's. Springs kept the hot anions from pairing. So fast a quench leaves more disorder than a real glass has, and the composition may really crystallise or unmix. VASP then calculated the cells in r²SCAN+rVV10 at one k-point, without spin. A cell counts as relaxed if no force is over 0.15 eV/Å. A learned potential proposes how the ions follow a strain or a field, and directions in which it slides are pinned. That can leave one cell's modulus a fifth too high. The moduli are Voigt's averages, an upper bound. Neighbours are counted within 1.32 times the cation's usual distance to its three nearest anions, and their means are over the cations. The mean bond length averages each kind of bond's median. The formation energy is from the elements' crystals and molecules, whose runs had their own cutoff and k-meshes, with no correction. The electrons' responses are plain r²SCAN's. The spectrum is of independent electrons on a finer mesh, with the empty bands raised by HSE06's shift. Tauc's line is fitted where α is 30,000 to 200,000 per cm, and no gap is given where it ends well below the cells' lowest transitions. The index is at 633 nm, from ε∞ in a finite field, with that spectrum's dispersion.", "check_against_measurements": {"summary": "Against measurements on dense films and bulk glasses of oxides and oxynitrides, this method's mean error, and its root-mean-square error in a change, were: density 1% low and 5% (45 cases); Young's modulus 18% low and 21% (29 cases); index 1% high and 3% (34 cases); dielectric constant κ 3% low and 37% (76 cases); Tauc gap 13% low and 23% (31 cases, and 1 with no value). Over amorphous materials of all sorts, they were 1% high and 2% for 50 bond lengths, and 1% high and 13% for 53 coordination numbers. No formation energy or thermal conductivity was compared.", "properties": {"density": {"bar": "met", "least_change_taken_as_resolved": "12%"}, "Young's modulus": {"bar": "missed, with an error in a change of 21% (23% among films), against a bar of 11% and 64% for predicting no change", "least_change_taken_as_resolved": "26%"}, "refractive index": {"bar": "missed, with an error in a change of 4.1% among films, against a bar of 3.5% and 19% for predicting no change", "least_change_taken_as_resolved": "7%"}, "dielectric constant κ": {"bar": "missed, with an error in a change of 37% (45% among films), against a bar of 15% and 90% for predicting no change", "least_change_taken_as_resolved": "57%"}, "Tauc gap": {"bar": "missed, with an error in a change of 23%, against a bar of 9% and 39% for predicting no change", "least_change_taken_as_resolved": "26%"}, "mean bond length": {"bar": "missed, with an error in a change of 2.7% among films, against a bar of 2% and 22% for predicting no change", "least_change_taken_as_resolved": "4%"}, "mean coordination number": {"bar": "missed, with an error in a change of 13% (15% among films), against a bar of 10% and 69% for predicting no change", "least_change_taken_as_resolved": "17%"}}}, "known_limit": "In the comparison with measurements, five of nine films with much La or Zr had a calculated κ of 1.6 to 1.8 times the measured one, though two of LaLuO₃ had a third too little. So a rise in κ that comes from adding either may not be real.", "atoms_in_the_cell": {"Hf": 22, "N": 28, "O": 35, "Sr": 3, "Zr": 15}, "density_g_per_cm3": 7.895, "youngs_modulus_gpa": 135.96, "mean_coordination": 5.9, "mean_bond_length_angstrom": 2.182, "formation_energy_ev_per_atom": -2.732, "static_dielectric_constant": 25.593, "refractive_index": 2.465, "tauc_gap_ev": 3.163, "bulk_modulus_gpa": 120.191, "shear_modulus_gpa": 51.835, "electronic_dielectric_constant": 5.678, "hse06_gap_between_levels_at_gamma_ev": 3.301, "failures": [], "structure_from_the_learned_potential": {"cubic_cell_side_angstrom": 11.109, "positions_angstrom": {"Hf": [[6.414, 2.539, 10.282], [0.34, 2.745, 9.426], [1.174, 8.805, 3.791], [8.159, 3.834, 8.129], [7.712, 0.784, 6.982], [3.342, 1.793, 10.264], [3.631, 4.516, 1.289], [6.943, 4.341, 2.474], [3.429, 9.93, 8.965], [8.843, 1.567, 1.203], [9.171, 10.55, 9.197], [4.704, 5.507, 6.808], [4.033, 9.728, 3.271], [0.536, 8.566, 9.102], [2.712, 8.222, 6.625], [7.262, 9.524, 3.377], [8.001, 7.711, 8.454], [4.751, 6.586, 3.559], [9.426, 9.389, 5.975], [0.58, 0.314, 6.602], [1.382, 5.612, 3.956], [0.953, 0.712, 3.589]], "N": [[7.757, 0.37, 2.542], [8.303, 8.012, 4.787], [9.518, 5.565, 4.907], [6.361, 5.36, 4.328], [7.78, 10.576, 5.176], [10.759, 0.963, 1.98], [7.236, 4.441, 9.818], [3.203, 4.978, 3.299], [1.376, 1.777, 11.001], [7.571, 9.696, 7.872], [8.272, 2.474, 5.792], [2.232, 1.369, 5.513], [1.591, 9.917, 7.572], [6.364, 7.204, 7.037], [2.534, 7.904, 8.73], [4.118, 3.52, 5.937], [3.378, 7.889, 2.471], [10.994, 10.12, 4.77], [3.575, 0.973, 8.378], [7.616, 1.879, 8.694], [9.716, 0.045, 7.219], [7.071, 2.683, 1.064], [5.552, 8.64, 4.196], [5.794, 2.786, 3.509], [2.099, 3.602, 8.994], [1.824, 10.277, 2.457], [5.517, 5.493, 1.53], [4.367, 9.582, 7.101]], "O": [[4.594, 3.587, 10.489], [4.539, 8.905, 10.423], [0.21, 7.204, 2.926], [2.768, 9.489, 4.937], [1.319, 7.258, 5.29], [2.541, 5.481, 7.222], [8.259, 8.393, 2.074], [4.24, 0.659, 3.713], [8.896, 2.878, 3.071], [1.736, 2.453, 3.037], [5.21, 1.018, 10.998], [7.02, 7.222, 10.122], [0.459, 6.459, 9.428], [8.418, 0.278, 10.836], [9.315, 8.633, 9.834], [3.902, 2.563, 1.698], [10.083, 4.034, 8.677], [8.552, 5.53, 1.954], [0.929, 4.235, 5.436], [1.706, 4.505, 0.572], [4.563, 5.712, 8.772], [10.195, 8.217, 7.465], [8.651, 5.948, 7.684], [10.714, 1.677, 4.859], [6.578, 4.508, 6.921], [5.569, 10.194, 2.002], [0.564, 2.031, 7.603], [0.055, 4.492, 2.913], [10.081, 3.095, 0.16], [3.49, 6.26, 11.042], [11.079, 10.613, 9.798], [2.836, 10.819, 10.766], [1.159, 8.73, 0.017], [3.972, 6.844, 5.483], [5.798, 1.156, 6.243]], "Sr": [[6.804, 9.425, 0.091], [10.976, 5.918, 7.05], [9.517, 5.548, 10.752]], "Zr": [[6.223, 3.077, 5.434], [2.409, 5.707, 9.317], [0.974, 10.89, 0.53], [9.279, 6.937, 3.157], [10.078, 3.689, 4.509], [8.848, 0.993, 4.199], [5.752, 5.695, 10.424], [7.681, 6.159, 5.716], [5.682, 1.249, 2.015], [3.069, 8.187, 0.448], [0.599, 3.037, 1.416], [2.214, 3.273, 6.88], [3.565, 2.663, 3.935], [6.179, 9.022, 6.271], [3.907, 0.463, 6.437]]}}, "structure_relaxed_by_dft": {"cubic_cell_side_angstrom": 11.104, "positions_angstrom": {"Hf": [[6.442, 2.496, 10.291], [0.326, 2.699, 9.447], [1.173, 8.788, 3.76], [8.173, 3.852, 8.143], [7.724, 0.796, 6.962], [3.34, 1.83, 10.252], [3.605, 4.524, 1.286], [6.935, 4.33, 2.459], [3.397, 9.917, 8.954], [8.846, 1.565, 1.21], [9.131, 10.623, 9.201], [4.711, 5.484, 6.821], [4.026, 9.734, 3.275], [0.49, 8.582, 9.081], [2.716, 8.197, 6.6], [7.26, 9.486, 3.374], [8.029, 7.725, 8.461], [4.758, 6.579, 3.562], [9.462, 9.37, 5.945], [0.585, 0.326, 6.604], [1.369, 5.595, 3.97], [1.013, 0.708, 3.596]], "N": [[7.751, 0.357, 2.548], [8.321, 7.995, 4.75], [9.527, 5.56, 4.916], [6.368, 5.338, 4.334], [7.81, 10.548, 5.17], [10.768, 0.968, 1.997], [7.252, 4.417, 9.844], [3.203, 4.965, 3.312], [1.401, 1.81, 11.035], [7.534, 9.725, 7.915], [8.303, 2.453, 5.751], [2.245, 1.386, 5.499], [1.54, 9.889, 7.605], [6.392, 7.22, 7.042], [2.524, 7.878, 8.693], [4.142, 3.506, 5.944], [3.357, 7.867, 2.491], [10.984, 10.114, 4.73], [3.553, 0.992, 8.349], [7.683, 1.876, 8.681], [9.725, 0.017, 7.186], [7.062, 2.671, 1.088], [5.534, 8.63, 4.209], [5.772, 2.791, 3.507], [2.097, 3.578, 9.025], [1.848, 10.251, 2.429], [5.495, 5.516, 1.548], [4.341, 9.594, 7.081]], "O": [[4.626, 3.594, 10.478], [4.492, 8.883, 10.44], [0.207, 7.191, 2.919], [2.735, 9.501, 4.935], [1.313, 7.255, 5.282], [2.552, 5.434, 7.223], [8.258, 8.368, 2.056], [4.205, 0.661, 3.681], [8.92, 2.858, 3.048], [1.759, 2.45, 3.007], [5.207, 1.012, 11.004], [7.073, 7.199, 10.137], [0.45, 6.483, 9.431], [8.312, 0.322, 10.832], [9.335, 8.7, 9.818], [3.911, 2.584, 1.689], [10.107, 4.033, 8.686], [8.538, 5.505, 1.933], [0.932, 4.222, 5.443], [1.683, 4.524, 0.579], [4.566, 5.723, 8.777], [10.13, 8.175, 7.464], [8.647, 5.934, 7.705], [10.744, 1.659, 4.844], [6.594, 4.506, 6.922], [5.567, 10.172, 2.015], [0.568, 2.03, 7.602], [0.045, 4.485, 2.931], [10.061, 3.064, 0.136], [3.473, 6.257, 11.046], [11.033, 10.754, 9.793], [2.828, 10.865, 10.704], [1.13, 8.784, 11.066], [3.984, 6.825, 5.509], [5.823, 1.156, 6.226]], "Sr": [[6.766, 9.426, 0.071], [10.971, 5.9, 7.063], [9.524, 5.545, 10.754]], "Zr": [[6.243, 3.092, 5.422], [2.402, 5.705, 9.319], [0.977, 10.922, 0.516], [9.281, 6.908, 3.132], [10.06, 3.656, 4.541], [8.88, 0.945, 4.177], [5.758, 5.69, 10.427], [7.695, 6.166, 5.711], [5.675, 1.235, 2.019], [3.02, 8.173, 0.472], [0.562, 3.045, 1.44], [2.226, 3.264, 6.907], [3.569, 2.697, 3.931], [6.165, 9.041, 6.304], [3.927, 0.484, 6.426]]}}, "run_times": ["melt and quench on the learned potential PET-MAD-S 1.6 (with VASP's single points, to correct its pressure), 6 runs (100 to 103 atoms): 10,131 to 13,325 s each on 4 vCPUs (AMD EPYC).", "r²SCAN+rVV10 relaxation in VASP, 6 runs (100 to 103 atoms): 281 to 1,862 s each on 16 vCPUs (AMD EPYC, Intel Xeon).", "r²SCAN response to a field in VASP, 4 runs (100 to 103 atoms): 1,172 to 2,588 s each on 16 vCPUs (AMD EPYC, Intel Xeon).", "r²SCAN+rVV10 force constants in VASP, 4 runs (100 to 103 atoms): 473 to 819 s each on 16 vCPUs (AMD EPYC).", "r²SCAN+rVV10 elastic constants in VASP, 6 runs (100 to 103 atoms): 718 to 1,952 s each on 16 vCPUs (AMD EPYC, Intel Xeon).", "HSE06 levels in VASP, 4 runs (100 to 103 atoms): 171 to 562 s each on 16 vCPUs (AMD EPYC, Intel Xeon).", "r²SCAN optical spectrum in VASP, 4 runs (100 to 103 atoms): 710 to 1,442 s each on 16 vCPUs (AMD EPYC, Intel Xeon)."]}